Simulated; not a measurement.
{"formula": "Co2PtSi2", "space_group": "P4/mbm", "property": "electric field gradients and quadrupole couplings", "method": {"name": "r²SCAN", "program": "dft", "known_error": "These runs use the DFT code's usual PAW data, as the ground state did."}, "notes": ["The gradients are for atoms at rest. Vzz is the tensor's principal value of largest size. A coupling is the size of eQVzz/h, for the isotope's tabulated quadrupole moment Q (Stone, IAEA, INDC(NDS)-0833, 2021).", "Spin–orbit coupling is left out, which can move the gradients at and beside Pt. In our tests it moved some heavy elements' by next to nothing, and Bi's in Bi₂Se₃ by over half.", "We haven't compared a gradient at Pt with measurement, so the known error doesn't cover it.", "The remaining notes are on the crystal's structure and ground state.", "r²SCAN puts the magnetic metals Cr, Fe and Co too low in energy beside many of their compounds, so one that has been made can seem unstable, most of all where that element is among its competing phases.", "r²SCAN can give a metal moments that are too large, or that the real one lacks, and can choose the wrong order."], "caution": "Some of these results are doubtful; see the notes after them.", "structure": {"cell": {"a": 6.594, "c": 2.682}, "sites": [["Co", "4g", 0.1425, 0.6425, 0], ["Pt", "2b", 0, 0, 0.5], ["Si", "4h", 0.3518, 0.8518, 0.5]], "relaxed_in": "r²SCAN", "starting_structure": "a calculated one from the Alexandria database"}, "values": {"sites": {"Co": {"Vzz_1e21_V_per_m2": -2.54, "asymmetry": 0.73, "isotope": "59Co", "quadrupole_coupling_size_MHz": 25.8, "highest_NQR_line_MHz": 5.22}, "Pt": {"Vzz_1e21_V_per_m2": -13.0, "asymmetry": 0.0, "Vzz_axis": "along c (towards a neighbouring Pt)"}, "Si": {"Vzz_1e21_V_per_m2": 1.76, "asymmetry": 0.88}}}, "ground_state": {"method": "r²SCAN", "program": "dft", "energy_above_hull_meV_per_atom": 124, "magnetic_order": "antiferromagnetic"}, "notes_on_the_results": {"notes": ["By Löwdin's projections in the DFT code, Pt's d orbitals hold 9.04 electrons, and dxy + dx²−y² − (dxz + dyz)/2 − dz² is −0.11, with z along the axis of Vzz. These counts move charge from anions to cations, so they compare only between sites with like neighbours, and to about 0.03 electron. A positive imbalance makes Vzz more positive, but uneven p orbitals, which aren't counted, often outweigh it.", "The gradient at Pt is what is left of large parts that cancel.", "At Co and Si, a coarser mesh of k-points may change the gradient by up to a quarter, or by 0.04 × 10²¹ V/m² where it is small.", "The gradients are those of the magnetic state, whose order, uneven filling of the orbitals or slight distortion can give a site a gradient or an asymmetry that the structure's symmetry forbids. Where it makes a site's atoms differ, the largest is given. Vzz runs from −13.0 to −12.6 at Pt. An NQR line leaves out the hyperfine field of that order, which would split it.", "Where the asymmetry is near 1, Vzz's sign and axis say little."]}, "run_times": {"this_property": ["r²SCAN single point with electric field gradients (20 atoms, 800 k-points, spin-polarised): 2.4 min on 16 vCPUs (Intel Xeon).", "r²SCAN single point with electric field gradients on a coarser k-mesh as a check (20 atoms, 384 k-points, spin-polarised): 2.7 min on 4 vCPUs (Intel Xeon).", "r²SCAN single point (20 atoms, 396 k-points, spin-polarised): 63 s on 16 vCPUs (Intel Xeon).", "Together these used 66 vCPU-minutes."]}}